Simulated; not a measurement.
{"formula": "Sr(NO3)2", "space_group": "Fdd2", "property": "band gap", "method": {"name": "HSE06, without phonons or spin–orbit coupling, but for the values that name the coupling", "program": "dft", "known_error": "In our tests on crystals other than halides to which it gave 4 to 6 eV, HSE06 missed 14 measured band gaps by 0.4 eV on average, nearly always too narrow, and 28 edges of absorption by as much, either way."}, "notes": ["The nitrate ion also absorbs light near 4.1 eV, by an excitation within the ion, which a band gap leaves out (in water at 303 nm: Holliman et al., 2017, Sci. Rep. 7, 11105).", "HSE06's band edges were sought on its k-mesh, at points where the ground state's bands lie at or near their edges, and where its own levels pointed to a narrower gap. So a place that symmetry doesn't fix is usually taken from those bands, and is only rough.", "Coordinates of k are in the reciprocal axes of the conventional cell."], "caution": "The crystal's structure or ground state is in some doubt; see the notes after the results.", "values": {"band_gap_eV": 5.41, "gap_type": "direct", "valence_top_at": "near k = (0.73, 0, 0)", "conduction_bottom_at": "near k = (0.73, 0, 0)", "least_direct_gap_eV": 5.41, "band_gap_with_spin_orbit_eV": 5.41}, "structure": {"cell": {"a": 11.276, "b": 12.289, "c": 6.965}, "sites": [["Sr", "8a", 0, 0, 0], ["N", "16b", 0.0265, 0.215, 0.6307], ["O", "16b", 0.0186, 0.3642, 0.2162], ["O", "16b", 0.0352, 0.1994, 0.1182], ["O", "16b", 0.1235, 0.4601, 0.8096]], "relaxed_in": "r²SCAN", "starting_structure": "a calculated one from the Alexandria database"}, "ground_state": {"method": "r²SCAN", "program": "dft", "energy_above_hull_meV_per_atom": 29, "band_gap_eV": 3.92, "magnetic_order": "none"}, "notes_on_the_results": {"notes": ["Spin–orbit coupling doesn't change the gap in r²SCAN on this structure, and so is taken not to change HSE06's.", "The remaining notes are on the crystal's structure and ground state.", "The crystal lies 29 meV per atom above another structure of this formula, a measured one (COD 9011344) in space group Pa-3."]}, "run_times": {"this_property": ["HSE06 single point with band energies (18 atoms, 3×3×3 k-mesh, bands at 6 k-points): 20 s on 16 vCPUs (AMD EPYC).", "r²SCAN+SOC single point with band energies (18 atoms, 45 k-points, with a search for the band edges over many further k-points): 37 s on 16 vCPUs (AMD EPYC).", "Together these used 15 vCPU-minutes.", "Of these, the runs added for a study of the band edges with spin–orbit coupling (methods run: r²SCAN+SOC) used 9.9 vCPU-minutes.", "A calculation may also rest on runs that weren't added for it."]}}